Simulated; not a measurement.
{"formula": "ScTi5Pd6", "space_group": "Immm", "property": "altermagnetism and spin splitting", "method": {"name": "r²SCAN", "program": "dft", "known_error": "Its classing of a given order agreed with a second analysis for all 137 antiferromagnets in our tests, so it is as sure as the calculated order and structure."}, "notes": ["The remaining notes are on the crystal's structure and ground state.", "r²SCAN can give a metal moments that are too large, or that the real one lacks, and can choose the wrong order."], "caution": "The crystal's structure or ground state is in some doubt; see the notes after the results.", "values": {"is_altermagnet": false, "largest_spin_moment_within_a_sphere_μB": 0.77}, "structure": {"cell": {"a": 4.109, "b": 7.562, "c": 12.259}, "sites": [["Sc", "2a", 0, 0, 0], ["Ti", "2d", 0.5, 0, 0.5], ["Ti", "4i", 0, 0, 0.3403], ["Ti", "4j", 0.5, 0, 0.1832], ["Pd", "4h", 0, 0.2579, 0.5], ["Pd", "8l", 0, 0.2433, 0.1678]], "relaxed_in": "r²SCAN", "starting_structure": "a calculated one from the Alexandria database"}, "ground_state": {"method": "r²SCAN", "program": "dft", "energy_above_hull_meV_per_atom": 46, "magnetic_order": "antiferromagnetic", "kind_of_order_is_decided_in_this_method": false}, "notes_on_the_results": {"notes": ["In the calculated order, spins are parallel out to 2.84 Å, and opposed in all of the Ti2–Ti3 pairs at 3.79 Å and in none of the Ti1–Ti3 pairs at 3.88 Å. An element's sites are numbered as they come in the structure. The real crystal's pattern can be another.", "It isn't an altermagnet, since a translation takes one spin's atoms to the other's, which makes the two spins' bands the same at every k-point. None of the orders that were searched is one.", "The remaining notes are on the crystal's structure and ground state.", "The magnetic order is undecided, since the lowest states are too close to rank with confidence."]}}